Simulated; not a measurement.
{"formula": "CaNiO3", "space_group": "P6_3mc", "property": "orbital make-up of the electronic states", "method": {"name": "r²SCAN+U (U = 2.4 eV on Ni), with Löwdin's projections of the states", "program": "our DFT code", "known_error": "In our tests on eleven compounds of Cr to Ni, VASP's U, which acts on other orbitals than our DFT code's, gave the d states 1 to 9 points more of the valence edge, in one made the lowest empty state another band's, and moved the d states' centre up by up to 0.4 eV and the anion's p down by up to 0.6 in the five where those were compared, while another choice of orbitals often changes a share by 10 to 60% of itself."}, "notes": ["Our DFT code projects the states on free atoms' orbitals, made orthogonal by Löwdin's method, and our own script averages over energy, so counts and shares are approximate.", "A shell's centre is the mean energy of the middle 80% of its filled states, over all its element's atoms, and its marks are the means around their 10% and 90% points. Its count includes its share of the bonds, so a formally empty shell has one too.", "What a shell has below the lowest energy that is counted, as in the 2s bands of N, O and F, is left out, so its count can be short.", "Energies are from the valence-band top, and states are counted down to −12 eV. A shell may have gaps between its marks, so its centre is a mean and needn't be a level. Weight in a distant band can pull a mark far out, and the centre too.", "The U lowers the filled states of the shell that it acts on and raises the empty ones, so these figures depend on its size.", "The shares of the highest filled and the lowest empty state are means over any states that are degenerate with them. Those within 0.3 eV can differ, since a flatter band nearby can outweigh that state.", "The rest of the states lies in shells that aren't named, such as most elements' outer s, or in no orbital, as between the atoms. Most metals' empty p shells aren't projected on, so their neighbours' counts and shares take in part of that weight.", "The empty d shell of Ca is projected on for the shares, and not for the counts.", "The d shell of Ca is wide enough to take in part of the neighbours' states, so its weight in the filled states can be too high.", "The remaining notes are on the crystal's structure and ground state.", "In a compound of low-spin Fe, Co or Ni without moments, the gap in r²SCAN+U can be too wide as well as too narrow."], "caution": "The crystal's structure or ground state is in some doubt; see the notes after the results.", "structure": {"cell": {"a": 5.205, "c": 4.783}, "sites": [["Ca", "2b", "1/3", "2/3", 0], ["Ni", "2a", 0, 0, 0.1341], ["O", "6c", 0.1569, 0.8431, 0.3802]], "relaxed_in": "r²SCAN+U (U = 2.4 eV on Ni)", "starting_structure": "a calculated one from the Materials Project"}, "values": {"filled_shells": {"Ni 3d": {"electrons_per_atom": 8.0, "centre_eV": -3.95, "lower_mark_eV": -6.0, "upper_mark_eV": -1.4}, "O 2p": {"electrons_per_atom": 5.0, "centre_eV": -2.69, "lower_mark_eV": -5.5, "upper_mark_eV": -0.6}}, "shares_within_0.3_eV_of_the_valence_band_top_percent": {"O 2p": 98, "Ca 3d": 1, "the rest": 1}, "shares_within_0.3_eV_of_the_conduction_band_bottom_percent": {"Ni 3d": 47, "O 2p": 46, "Ca 3d": 3, "the rest": 4}, "shares_of_the_highest_filled_state_percent": {"O 2p": 100}, "shares_of_the_lowest_empty_state_percent": {"Ni 3d": 49, "O 2p": 43, "Ca 3d": 3, "the rest": 6}}, "ground_state": {"method": "r²SCAN+U", "program": "our DFT code", "energy_above_hull_meV_per_atom": 66, "magnetic_order": "none"}, "notes_on_the_results": {"notes": ["The remaining notes are on the crystal's structure and ground state.", "The crystal's relaxation moved far from the starting structure.", "Another structure of this formula, one from our own calculations in space group P6_322, lies 55 meV per atom below the crystal."]}, "run_times": {"this_property": ["Our DFT code, r²SCAN+U single point with density of states, 2 runs (10 atoms, 6×6×6 k-mesh, 12×12×12 k-mesh for the density of states): 14 to 18 s each on 16 vCPUs (Intel Xeon).", "Of these, the runs added for the analysis of the shells (methods run: r²SCAN+U) used 3.7 vCPU-minutes.", "Of these, the runs added for the analysis of the band edges (methods run: r²SCAN+U) used 4.8 vCPU-minutes.", "A calculation may also rest on runs that weren't added for it."]}}